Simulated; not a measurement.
{"formula": "Ti4W2Ge3C3", "space_group": "C2/c", "property": "electric field gradients and quadrupole couplings", "method": {"name": "r²SCAN", "program": "dft", "known_error": "In our tests on 74 crystals, 83 quadrupole couplings of various elements lay typically 10% from the measured ones, and within 25% four times in five, though small ones can be far off."}, "notes": ["The gradients are for atoms at rest. Vzz is the tensor's principal value of largest size. A coupling is the size of eQVzz/h, for the isotope's tabulated quadrupole moment Q (Stone, IAEA, INDC(NDS)-0833, 2021). A site's number counts its element's sites in the structure's order.", "Spin–orbit coupling is left out, which can move the gradients at and beside W. In our tests it moved some heavy elements' by next to nothing, and Bi's in Bi₂Se₃ by over half.", "We haven't compared a gradient at W with measurement, so the known error doesn't cover it."], "caution": "Some of these results are doubtful; see the notes after them.", "values": {"sites": {"Ti1": {"Vzz_1e21_V_per_m2": -0.81, "asymmetry": 0.38, "Vzz_axis": "at 90° to its shortest bond (to C)", "isotope": "49Ti", "quadrupole_coupling_size_MHz": 4.86, "highest_NQR_line_MHz": 1.03}, "Ti2": {"Vzz_1e21_V_per_m2": -0.65, "asymmetry": 0.3, "Vzz_axis": "at 90° to its shortest bond (to C)", "isotope": "49Ti", "quadrupole_coupling_size_MHz": 3.91, "highest_NQR_line_MHz": 0.83}, "W": {"Vzz_1e21_V_per_m2": -2.5, "asymmetry": 0.91}, "Ge1": {"Vzz_1e21_V_per_m2": -17.0, "asymmetry": 0.14, "isotope": "73Ge", "quadrupole_coupling_size_MHz": 80.4, "highest_NQR_line_MHz": 13.4}, "Ge2": {"Vzz_1e21_V_per_m2": -17.6, "asymmetry": 0.11, "isotope": "73Ge", "quadrupole_coupling_size_MHz": 83.3, "highest_NQR_line_MHz": 13.9}, "C1": {"Vzz_1e21_V_per_m2": -0.73, "asymmetry": 0.31}, "C2": {"Vzz_1e21_V_per_m2": -0.24, "asymmetry": 0.97}}}, "structure": {"cell": {"a": 9.298, "b": 5.392, "c": 13.013, "beta": 103.82}, "sites": [["Ti", "8f", 0.1139, 0.0804, 0.093], ["Ti", "8f", 0.2176, 0.0852, 0.4071], ["W", "8f", 0.0574, 0.414, 0.9147], ["Ge", "4e", 0, 0.9022, 0.25], ["Ge", "8f", 0.1603, 0.4243, 0.2499], ["C", "4c", 0.25, 0.25, 0], ["C", "8f", 0.0848, 0.2456, 0.5]], "relaxed_in": "r²SCAN", "starting_structure": "a calculated one from the Open Quantum Materials Database"}, "ground_state": {"method": "r²SCAN", "program": "dft", "energy_above_hull_meV_per_atom": 35, "magnetic_order": "none"}, "notes_on_the_results": {"notes": ["At W, Ge1, Ge2, C1 and C2, a coarser mesh of k-points may change the gradient by up to a quarter, or by 0.04 × 10²¹ V/m² where it is small.", "Where the asymmetry is near 1, Vzz's sign and axis say little."]}, "run_times": {"this_property": ["r²SCAN single point with electric field gradients, 2 runs (24 atoms): 35 s (676 k-points) and 44 s (288 k-points) on 16 vCPUs."]}}